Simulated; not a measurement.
{"formula": "K2CaRhO4", "space_group": "P2/m", "property": "Bader charges", "method": {"name": "r²SCAN, with Bader's analysis of the density", "program": "our DFT code", "known_error": "In our tests on over 100 crystals, our DFT code's and VASP's mean charges of an element differed by 0.01 e in the median, and by about 0.3 e at most, in perchlorates, where our DFT code's match a calculation with all the electrons."}, "notes": ["Sites are numbered by element in the order of the structure's list, and are given only where an element's atoms differ by 0.05 e or more.", "A Bader charge is not an oxidation state: in a salt it's usually smaller, and in an alloy it also counts how the atoms share the space.", "Our own script averages the atoms' charges, and gives any maximum of the density on a bond between two like atoms of a non-metal or metalloid to those atoms.", "Electrons between the atoms, as in an electride, count as an atom's unless the density has a maximum there.", "The remaining notes are on the crystal's structure and ground state.", "Without a U, r²SCAN can turn an insulating oxide or halide with moments into a metal.", "r²SCAN can give a metal moments that are too large, or that the real one lacks, and can choose the wrong order."], "caution": "The crystal's structure or ground state is in some doubt; see the notes after the results.", "values": {"mean_charges_e": {"K": 0.81, "Ca": 1.53, "Rh": 1.49, "O": -1.16}, "charges_of_unlike_sites_e": {"O1": -1.23, "O2": -1.1}, "mean_basin_volumes_Å3": {"K": 17.1, "Ca": 11.2, "Rh": 12.3, "O": 13.4}}, "structure": {"cell": {"a": 5.661, "b": 3.277, "c": 6.299, "beta": 107.69}, "sites": [["K", "1a", 0, 0, 0], ["K", "1e", 0.5, 0.5, 0], ["Ca", "1f", 0, 0.5, 0.5], ["Rh", "1g", 0.5, 0, 0.5], ["O", "2m", 0.2643, 0, 0.6873], ["O", "2n", 0.3069, 0.5, 0.3246]], "relaxed_in": "r²SCAN", "starting_structure": "a calculated one from the Alexandria database"}, "ground_state": {"method": "r²SCAN", "program": "our DFT code", "energy_above_hull_meV_per_atom": 31, "magnetic_order": "ferromagnetic", "kind_of_order_is_decided_in_this_method": false}, "notes_on_the_results": {"notes": ["The remaining notes are on the crystal's structure and ground state.", "The magnetic order is undecided, since the lowest states are too close to rank with confidence.", "The ground state leaves out spin–orbit coupling, which is strong on Rh, and can change or remove the moments, and with them the order and any gap."]}, "run_times": {"this_property": ["Our DFT code, r²SCAN single point with Bader charges (8 atoms, 800 k-points, spin-polarised): 18 s on 16 vCPUs (AMD EPYC)."]}}